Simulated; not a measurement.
{"material": "amorphous Zn₇₄Mg₁₅Ge₁₁ oxide", "nominal_atomic_percent": {"Ge": 5.21, "Mg": 7.11, "O": 52.61, "Zn": 35.07}, "how_its_cells_were_made": "The learned potential PET-MAD-S 1.6 cooled 6 melts of about 99 atoms (starting temperature 2400 to 2600 K) at 52 to 56 K/ps, with its pressure corrected to DFT's, to 45% of their starting temperature, and then to 300 K in a few ps. VASP, in r²SCAN+rVV10 without spin, then relaxed each glass's atoms and volume at 0 K. Springs kept the hot anions from pairing. So fast a quench leaves more disorder than a real glass has, and the composition may really crystallise or unmix.", "cell": "Number 5 of 6. One cell's values scatter about the glass's.", "atoms_in_the_cell": {"Ge": 6, "Mg": 7, "O": 54, "Zn": 35}, "structure": {"method": "A learned potential's quench, last relaxed in r²SCAN+rVV10 by our DFT code.", "cubic_cell_side_angstrom": 10.729, "positions_angstrom": {"Ge": [[8.86, 4.24, 3.24], [8.33, 5.71, 8.34], [6.3, 2.34, 2.0], [6.89, 8.87, 6.02], [5.08, 10.37, 0.6], [2.33, 4.36, 2.98]], "Mg": [[10.58, 2.07, 8.18], [6.69, 7.95, 1.94], [1.34, 6.77, 4.16], [2.19, 4.3, 8.57], [7.31, 5.78, 5.55], [3.24, 1.39, 4.07], [8.81, 10.71, 2.39]], "O": [[3.53, 3.04, 9.33], [10.04, 3.59, 4.37], [1.78, 1.5, 0.17], [1.31, 4.66, 10.31], [6.75, 6.42, 8.18], [9.48, 0.72, 4.06], [0.54, 6.32, 5.95], [9.9, 2.29, 10.0], [1.42, 0.84, 8.14], [2.9, 5.16, 4.42], [5.23, 1.9, 3.37], [8.47, 4.65, 6.88], [5.4, 9.49, 2.11], [9.52, 6.95, 8.31], [6.42, 6.73, 0.4], [6.37, 9.75, 10.3], [3.21, 5.59, 7.49], [8.09, 7.62, 5.68], [5.49, 5.08, 5.58], [1.46, 8.0, 8.91], [10.54, 7.22, 0.64], [10.24, 9.47, 6.58], [7.68, 1.31, 1.51], [7.11, 10.11, 4.79], [5.11, 1.39, 0.77], [4.46, 0.35, 8.14], [1.05, 5.48, 2.6], [3.0, 7.81, 3.99], [4.3, 10.65, 5.28], [9.07, 1.46, 7.13], [4.53, 8.02, 8.65], [8.51, 4.66, 9.71], [3.46, 10.02, 10.72], [10.02, 9.95, 9.41], [1.93, 2.65, 3.11], [6.6, 2.14, 6.04], [9.09, 4.34, 1.52], [8.39, 8.77, 2.36], [7.21, 9.6, 7.59], [10.68, 10.54, 1.62], [3.55, 2.53, 5.78], [0.89, 3.46, 7.27], [1.43, 0.69, 4.99], [6.82, 2.07, 9.07], [5.65, 6.67, 2.95], [8.46, 5.77, 3.95], [0.07, 8.32, 3.82], [6.24, 3.67, 0.8], [2.99, 10.41, 2.94], [3.53, 4.35, 1.66], [5.36, 7.99, 6.0], [7.32, 3.32, 3.34], [2.38, 8.86, 6.57], [3.2, 7.21, 0.89]], "Zn": [[10.53, 4.52, 6.07], [8.14, 1.07, 5.37], [8.94, 7.64, 3.81], [9.95, 7.6, 6.51], [10.7, 10.04, 4.8], [10.73, 0.59, 10.55], [4.9, 1.32, 6.52], [1.45, 6.25, 0.79], [5.47, 10.53, 3.78], [9.03, 10.34, 7.83], [7.52, 5.19, 0.61], [3.6, 4.39, 6.04], [1.92, 7.06, 7.22], [3.46, 8.56, 2.28], [4.93, 6.49, 7.45], [5.87, 3.35, 4.71], [6.23, 7.86, 9.57], [6.3, 0.19, 8.73], [2.55, 3.24, 0.36], [5.27, 2.85, 9.98], [10.38, 8.06, 9.71], [0.27, 1.94, 3.95], [3.09, 8.2, 9.92], [4.52, 6.66, 4.45], [2.67, 9.57, 4.8], [1.89, 0.33, 1.63], [4.71, 5.95, 1.43], [1.08, 9.7, 7.83], [8.1, 2.09, 10.52], [1.91, 1.8, 6.53], [2.98, 0.98, 9.36], [7.71, 2.84, 7.49], [4.14, 9.34, 7.2], [10.43, 8.61, 1.86], [10.25, 4.14, 10.66]]}}, "density": {"method": "The volume that VASP's r²SCAN+rVV10 gave after the learned potential's quench.", "known_error": "It was 4% from the measured density (root mean square) in 45 oxide glasses and dense films.", "g_per_cm3": 5.05}, "thermal_conductivity": {"method": "Calculated by the harmonic theory of Allen and Feldman, in r²SCAN+rVV10 without spin, by our plane-wave PAW DFT code. That relaxed the cell's atoms again at its volume, to 0.003 eV/Å, and found its force constants by perturbation theory, at 500 eV and Γ. They were interpolated to 4×4×4 wavevectors, with the long-ranged forces of the Born charges. A mode's diffusivity sums its couplings to the others by the heat flux, and we gave that sum's delta function a Gaussian's standard deviation of 1 meV, which is four spacings of the lower half of the modes. The modes have Bose–Einstein statistics, and the structure is frozen at every temperature. Anharmonicity, the long free paths of sound waves, any electrons' heat and a film's interfaces are left out.", "known_error": "It usually reads low, and it failed its check on films. For about 55 bulk oxide glasses at room temperature, it gave a median 0.8 of the measured value, and 0.65 to 1.1 for eight in ten. About a quarter of those were measured as diffusivities, which we multiplied by our own heat capacities. For 19 oxide and nitride films the median was 0.8 too, but that range was 0.5 to 1.6, and it predicted the changes between one laboratory's films no better than assuming none. In–Zn and In–Ga–Zn oxides read 0.45 to 0.75, and no oxide of Hf or Zr could be checked. Other temperatures are nearly unchecked, and the cold values can be much lower still, as Si₃N₄'s was at 100 K.", "at_300_k_w_per_m_k": 0.77, "along_x_y_and_z_at_300_k_w_per_m_k": [0.724, 0.765, 0.822], "by_temperature_w_per_m_k": {"100 K": 0.465, "150 K": 0.592, "200 K": 0.676, "250 K": 0.732, "300 K": 0.77, "400 K": 0.816, "500 K": 0.841, "600 K": 0.856}}, "dielectric_response": {"method": "Perturbation theory in r²SCAN+rVV10 by our DFT code, on a shifted 2×2×2 mesh, with the ions' part from the harmonic modes at Γ. One soft mode can dominate that part in a cell.", "known_error": "These weren't themselves checked against measurements. In 356 oxide cells both constants were a median 2% above those of a method in VASP, whose static constant erred by about 25% against measured oxides. That one was 1.6 to 1.8 times too high for five of nine films with much La or Zr, and only 0.4 to 0.6 of the four highest measured constants, those of Nb₂O₅, SrTa₂O₆, LaLuO₃ and a bismuth borate.", "electronic_dielectric_constant": 3.78, "static_dielectric_constant": 11.2, "mean_born_charges_e": {"Ge": 3.26, "Mg": 2.01, "O": -1.96, "Zn": 2.06}}, "run_times": ["r²SCAN+rVV10 relaxation, perturbation theory with a field and Allen–Feldman sums in our DFT code (102 atoms): 695 s on 16 vCPUs (AMD EPYC)."]}